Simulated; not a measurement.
{"formula": "ScRuSb", "space_group": "Pnma", "property": "Mössbauer parameters", "of": {"nucleus": "121Sb"}, "method": {"name": "r²SCAN", "program": "dft", "known_error": "In our tests its isomer shifts missed 16 measured ones by 0.5 mm/s on average, and its quadrupole couplings missed 83 measured ones of various elements, three of them Sb's, by 10% in the median."}, "notes": ["The parameters are for atoms at rest. Velocities are for the γ ray of 37.13 keV. The coupling is eQVzz, for the ground level's tabulated quadrupole moment Q of −543 mb (Stone, IAEA, INDC(NDS)-0833, 2021).", "The isomer shift is against InSb, from the density at the nucleus by a straight line that is fitted to the measured shifts of 16 sites. In our tests that line put InSb itself at +0.47 mm/s, and not at zero. How well it ranks similar crystals hasn't been tested.", "Spin–orbit coupling is left out, which can move the gradients at and beside Sb. In our tests it moved some heavy elements' by next to nothing, and Bi's in Bi₂Se₃ by over half."], "structure": {"cell": {"a": 6.837, "b": 4.475, "c": 7.509}, "sites": [["Sc", "4c", 0.0057, 0.25, 0.2104], ["Ru", "4c", 0.3491, 0.25, 0.9469], ["Sb", "4c", 0.2287, 0.25, 0.6113]], "relaxed_in": "r²SCAN", "starting_structure": "a calculated one from the Alexandria database"}, "values": {"sites": {"Sb": {"isomer_shift_mm_per_s": 2.59, "quadrupole_coupling_mm_per_s": -3.89, "Vzz_1e21_V_per_m2": 8.87, "asymmetry": 0.1, "Vzz_axis": "at 82° to its shortest bond (to Ru)"}}}, "ground_state": {"method": "r²SCAN", "program": "dft", "energy_above_hull_meV_per_atom": 51, "magnetic_order": "none"}, "notes_on_the_results": {"notes": ["By Löwdin's projections, Sb's valence shell holds 1.48 s and 3.65 p electrons, of which the p orbital along the axis of Vzz holds 1.20 electrons, and the two across it 1.22 each on average. These counts move charge from anions to cations, so they compare only between sites with like neighbours, and to about 0.03 electron. In our tests an imbalance of under 0.2 electron followed the gradient poorly. In a few test crystals an s electron was worth about −19 mm/s of shift, and a p electron +1."]}, "run_times": {"this_property": ["r²SCAN single point with electric field gradients, 2 runs (12 atoms): 5 s (400 k-points) and 9 s (840 k-points) on 16 vCPUs (AMD EPYC).", "r²SCAN single point (12 atoms, 400 k-points): 21 s on 16 vCPUs (Intel Xeon).", "Together these used 9.3 vCPU-minutes."]}}